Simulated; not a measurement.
{"formula": "WO(P2O7)", "space_group": "C2/m", "property": "lattice thermal conductivity", "of": {"temperature_K": 600}, "method": {"name": "the phonons' Boltzmann equation with three-phonon, four-phonon and isotope scattering, and wave-like tunnelling between branches, on forces from r²SCAN+rVV10", "program": "The DFT code, phono3py 4.13 and FourPhonon 1.3, with our own scripts for the force constants", "known_error": "Our test against measurement left out runs that failed such a check."}, "notes": ["The crystal is taken as perfectly ordered, and any mixing of its elements on one kind of site, as in a solid solution, would usually lower the conductivity, and greatly if their masses differ widely.", "An element's sites are numbered in the order in which the structure lists them.", "Wavevectors q are in the reciprocal axes of the conventional cell.", "The values leave out spin–orbit coupling.", "The remaining notes are on the crystal's structure and ground state.", "The gap in r²SCAN+rVV10 is typically 20 to 30% too narrow, by our tests."], "caution": "Some of these results are doubtful; see the notes after them.", "structure": {"cell": {"a": 15.392, "b": 5.148, "c": 6.901, "beta": 102.55}, "sites": [["W", "4i", 0.0996, 0, 0.2943], ["P", "4i", 0.3365, 0, 0.9531], ["P", "4i", 0.3406, 0, 0.3866], ["O", "4i", 0.0126, 0, 0.7554], ["O", "4i", 0.2424, 0, 0.3611], ["O", "4i", 0.24, 0, 0.8814], ["O", "4i", 0.3733, 0, 0.1872], ["O", "8j", 0.112, 0.2648, 0.1089], ["O", "8j", 0.1142, 0.2621, 0.5012]], "relaxed_in": "r²SCAN+rVV10", "starting_structure": "a calculated one from the Materials Project"}, "values": {"conductivity_W_per_m_K": null}, "ground_state": {"method": "r²SCAN+rVV10", "program": "dft", "energy_above_hull_meV_per_atom": 0, "magnetic_order": "none"}, "notes_on_the_results": {"notes": ["The conductivity isn't settled, since much of the heat would pass by tunnelling between modes, which this method overestimates in a crystal of weakly bound layers, chains or molecules.", "The solution itself came to 2.55 W/(m K), as a mean over directions. That and the figures below may be far off, and count as no values. The force constants were fitted to the forces in 70 randomly displaced supercells, with Born charges found by perturbation theory with r²SCAN.", "By direction, the solution came to 1.08 W/(m K) along a, 3.58 along b and 3.13 along c, and its principal values are 0.94, 3.13 and 3.58. The lowest lies 2° from the normal to b and c. The lowest isn't settled, since much of it is tunnelling between modes, which this method overestimates across weakly bound layers or chains.", "The heat capacity is 2.90 MJ/(m³ K). In displacements as large as classical thermal motion's, the cubic forces are 19% of the harmonic ones. The strongest bonds set that figure, which says little of a loosely held atom. Over all the modes, most of which carry little heat, the phonons' widths are on average 5.0% of their frequencies, and would be 2.8% without four-phonon scattering. Four-phonon collisions make 29% of the scattering of those that carry the heat.", "Half of the heat is carried by phonons below 61 cm⁻¹, and nine tenths below 474, in a spectrum that reaches 1364 and whose widest gap runs from 746 to 886. Half is carried by free paths of over 10.0 nm, in modes that hold 0.81% of the heat capacity. Half is carried by phonons that are faster than 2.9 km/s, and half by those that live longer than 3.7 ps. These medians follow whichever modes still carry the heat, so more scattering can raise them.", "By frequency, in steps of 100 cm⁻¹ from zero, the shares of the heat are 69, 10, 4, 4, 5, 2, 0, 0 and 0%, with 5% above 900. By branch, counted from the lowest at each wavevector, the first 6 carry 17, 25, 22, 3, 2 and 2%, and the other 60 together 29%.", "These are the 8 modes with the largest shares of the heat on this mesh of 378 wavevectors, each with its number of equivalent wavevectors, its frequency, speed and lifetime, and their joint share: branch 2 at q = (1/3, 0, 0), ×2, 19 cm⁻¹, 3.4 km/s, 46 ps, 4.1%; branch 3 at q = (0, 0, 1/7), ×2, 53 cm⁻¹, 7.2 km/s, 8.2 ps, 3.1%; branch 3 at q = (1/3, 0, −1/7), ×2, 57 cm⁻¹, 6.9 km/s, 7.5 ps, 2.7%; branch 3 at q = (1/3, 1/9, 0), ×4, 55 cm⁻¹, 5.9 km/s, 5.4 ps, 2.5%; branch 2 at q = (0, 1/9, 0), ×2, 32 cm⁻¹, 4.6 km/s, 15 ps, 2.5%; branch 3 at q = (0, 1/9, 0), ×2, 52 cm⁻¹, 6.3 km/s, 7.9 ps, 2.4%; branch 2 at q = (1/3, 1/9, 0), ×4, 37 cm⁻¹, 4.1 km/s, 11 ps, 2.4%; branch 2 at q = (0, 1/9, 1/7), ×4, 39 cm⁻¹, 3.5 km/s, 12 ps, 1.9%. The modes nearest Γ also stand for the longer waves that the mesh misses, so their shares, and those of the lowest frequencies, depend on the mesh. The four-phonon rates are sampled at random, so the lifetime and share of a mode that is scattered mostly that way can be far off.", "It would be 43% higher without four-phonon scattering, the same with one isotope of each element, and 1% lower by relaxation times, which treat every collision as resisting the flow. Tunnelling between modes gives 22% of it, or 0.56 W/(m K), which is left out of the shares of the heat above. Our own correction for the longest sound waves, which phono3py's mesh samples poorly, gives 11% of the conductivity. In grains of 100 nm, whose walls scatter every phonon, it is 2.17 W/(m K), or 85% as much. Of the heat in those grains, tunnelling aside, half is carried below 72 cm⁻¹ and nine tenths below 496, and the lowest three branches carry 56%. Tunnelling isn't calculated again for the mean values without four-phonon scattering, with one isotope of each element and in grains, but is held at 0.56 W/(m K).", "By the fitted force constants, the lowest optical mode at Γ is 69 cm⁻¹, moving the atoms mostly along b, with 56% of its kinetic energy on W, 34% on O (17% on O6) and 11% on P; and the lowest mode of the waves that double the cell, at the zone-boundary point q = (1, 0, 0), is 36 cm⁻¹, moving the atoms mostly along b, with 53% of its kinetic energy on W, 31% on O (12% on O6) and 17% on P. Under 40 cm⁻¹ the fit can be off by tens of cm⁻¹, and can hide a weak instability.", "At 600 K its phonons are strongly damped. Heat then also shifts their frequencies, which is left out, and can change the value by a third or more.", "A separate calculation of its harmonic spectrum, by frozen waves, found no imaginary mode at its own wavevectors."]}, "run_times": {"this_property": ["Drawing of randomly displaced supercells: 2 s on 4 vCPUs (Intel Xeon).", "r²SCAN+rVV10 single point, 74 runs: from 7 s (66 atoms, 4 k-points) to 32 s (110 atoms, 2×2×2 k-mesh) on 16 vCPUs (AMD EPYC), summing to 17 min.", "r²SCAN DFPT permittivity and Born charges with their ground state (22 atoms, 72 k-points, further k-points of its own for the field's response): 36 s on 16 vCPUs (AMD EPYC).", "phono3py and FourPhonon, phonon Boltzmann transport with three-phonon scattering and randomly sampled four-phonon processes, after a fit of force constants to given forces (22 atoms, 378 three-phonon q-points): 9.6 min on 16 vCPUs (AMD EPYC).", "Together these used 7.3 vCPU-hours."]}}